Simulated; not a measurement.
{"formula": "GeSbP", "space_group": "Pm", "property": "Mössbauer parameters", "of": {"nucleus": "121Sb"}, "method": {"name": "r²SCAN+rVV10", "program": "dft", "known_error": "In our tests its isomer shifts missed 16 measured ones by 0.5 mm/s on average, and its quadrupole couplings missed 83 measured ones of various elements, three of them Sb's, by 10% in the median."}, "notes": ["The parameters are for atoms at rest. Velocities are for the γ ray of 37.13 keV. The coupling is eQVzz, for the ground level's tabulated quadrupole moment Q of −543 mb (Stone, IAEA, INDC(NDS)-0833, 2021). A site's number counts its element's sites in the structure's order.", "The isomer shift is against InSb, from the density at the nucleus by a straight line that is fitted to the measured shifts of 16 sites. In our tests that line put InSb itself at +0.47 mm/s, and not at zero. How well it ranks similar crystals hasn't been tested.", "Spin–orbit coupling is left out, which can move the gradients at and beside Sb. In our tests it moved some heavy elements' by next to nothing, and Bi's in Bi₂Se₃ by over half.", "Where the asymmetry is near 1, the signs and Vzz's axis say little."], "caution": "Some of these results are doubtful; see the notes after them.", "values": {"sites": {"Sb1": {"isomer_shift_mm_per_s": -2.45, "quadrupole_coupling_mm_per_s": 4.89, "Vzz_1e21_V_per_m2": 11.1, "asymmetry": 0.97}, "Sb2": {"isomer_shift_mm_per_s": -2.85, "quadrupole_coupling_mm_per_s": 4.44, "Vzz_1e21_V_per_m2": -10.1, "asymmetry": 0.92, "Vzz_axis": "at 55° to its shortest bond (to Ge)"}}, "mean_isomer_shift_mm_per_s": -2.65}, "structure": {"cell": {"a": 5.907, "b": 3.759, "c": 7.012, "beta": 101.31}, "sites": [["Ge", "1a", 0, 0, 0], ["Ge", "1b", 0.4553, 0.5, 0.8095], ["Sb", "1a", 0.1297, 0, 0.3887], ["Sb", "1b", 0.4925, 0.5, 0.4339], ["P", "1a", 0.5991, 0, 0.0004], ["P", "1b", 0.0549, 0.5, 0.8091]], "relaxed_in": "r²SCAN+rVV10", "starting_structure": "a calculated one from the Alexandria database"}, "ground_state": {"method": "r²SCAN+rVV10", "program": "dft", "energy_above_hull_meV_per_atom": 82, "magnetic_order": "none"}, "notes_on_the_results": {"notes": ["At Sb1 the asymmetry is so near 1 that the quadrupole coupling and Vzz have no sign.", "By Löwdin's projections, Sb1's valence shell holds 1.77 s and 3.13 p electrons, of which the p orbital along the axis of Vzz holds 1.16 electrons, and the two across it 0.98 each on average; Sb2's valence shell holds 1.79 s and 3.07 p electrons, of which the p orbital along the axis of Vzz holds 1.13 electrons, and the two across it 0.97 each on average. These counts move charge from anions to cations, so they compare only between sites with like neighbours, and to about 0.03 electron. In our tests an imbalance of under 0.2 electron followed the gradient poorly. In a few test crystals an s electron was worth about −19 mm/s of shift, and a p electron +1.", "The remaining notes are on the crystal's structure and ground state.", "In r²SCAN+rVV10, a gap as narrow as this crystal's is often half the real one, or less."]}, "run_times": {"this_property": ["r²SCAN+rVV10 single point with electric field gradients (6 atoms, 252 k-points): 12 s on 4 vCPUs (AMD EPYC).", "r²SCAN+rVV10 single point (6 atoms, 252 k-points): 18 s on 4 vCPUs (AMD EPYC).", "Together these used 2.0 vCPU-minutes."]}}